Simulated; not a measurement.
{"formula": "SrPdSn", "space_group": "P2_1/c", "property": "plasma frequency and Fermi velocity", "method": {"name": "r²SCAN", "program": "The DFT code and BoltzTraP2 26.3.1", "known_error": "In our tests on 28 metals, its plasma frequencies missed the measured ones by 13% in the median and were mostly too high, most of all in the magnets Fe and FeSn, at 1.7 and 2.6 times the measured."}, "notes": ["BoltzTraP2 interpolated the bands from 490 irreducible k-points. The sums over the Fermi surface are at 300 K, without spin–orbit coupling. The plasma frequency is Drude's, unscreened. All electrons are taken to have one mean free path λ, which isn't calculated. Correlations that make electrons heavier are left out."], "structure": {"cell": {"a": 6.683, "b": 6.796, "c": 8.372, "beta": 122.47}, "sites": [["Sr", "4e", 0.2135, 0.1399, 0.4146], ["Pd", "4e", 0.3718, 0.5948, 0.3188], ["Sn", "4e", 0.2436, 0.6265, 0.5669]], "relaxed_in": "r²SCAN", "starting_structure": "a calculated one from the Alexandria database"}, "values": {"plasma_frequency_eV": 2.53, "rms_fermi_velocity_1e5_m_per_s": 5.15, "resistivity_times_mean_free_path_1e-16_ohm_m2": 42.5, "lowest_plasma_frequency_eV": 1.81, "highest_plasma_frequency_eV": 3.18, "resistivity_times_mean_free_path_along_best_axis_1e-16_ohm_m2": 29.8, "resistivity_times_mean_free_path_along_worst_axis_1e-16_ohm_m2": 76.1}, "ground_state": {"method": "r²SCAN", "program": "dft", "energy_above_hull_meV_per_atom": 0, "magnetic_order": "none"}, "notes_on_the_results": {"notes": ["The plasma frequency is 3.18 eV at 13° from a, 2.40 along b and 1.81 at 13° from the normal to the ab plane, with a root mean square of 2.53. On their own k-mesh, these sums have 0.25 states per eV and atom at the Fermi level.", "The resistivity times λ is 29.8 × 10⁻¹⁶ Ω m² at 12° from a, 41.9 along b and 76.1 at 12° from the normal to the ab plane, with a harmonic mean of 42.5."]}, "run_times": {"this_property": ["r²SCAN single point with band energies, 5 runs (12 atoms, 150 k-points): from 16 s (bands at 75 k-points) to 28 s (bands at 490 k-points) on 16 vCPUs, summing to 1.9 min.", "BoltzTraP2, band interpolation and Boltzmann transport, 3 runs (12 atoms, 4 bands): from 4 s (75 irreducible k-points) to 4 s (490 irreducible k-points) on 4 vCPUs (AMD EPYC), summing to 12 s.", "Together these used 30 vCPU-minutes."]}}